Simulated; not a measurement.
{"formula": "ScNi9Sb2", "space_group": "P4/mmm", "property": "relaxed structure and formation energy", "method": {"name": "r²SCAN", "program": "dft", "known_error": "On alloys and other crystals with few anions or none in our tests, it missed measured formation enthalpies by 0.05 eV per atom and volumes by 1.5% on average. Its competing phases and elements may have used any of our builds. Put on one zero, their energies agreed within 0.13 meV per atom in nine of ten, but about one magnetic run in fifty ended in another state."}, "notes": ["A learned potential took the relaxation's first steps, and DFT finished it. No distortion of lower symmetry was looked for, except any that an order of spins or orbitals brings, so the crystal may be unstable against one.", "The values with spin–orbit coupling rest on a further run, with no atom moved. All the others leave it out.", "The hull is built from a list of measured and predicted phases of these elements, in the same method. Most of those were relaxed by a learned potential and then loosely by DFT, which in a few left the potential's cell as it was.", "In our tests the cohesive energies of 22 transition metals missed by 0.4 eV per atom on average, and a compound carries its elements' errors in proportion.", "The states at the Fermi level are averaged over about 0.1 eV.", "A label such as Ni1 counts that element's sites, in the structure's order.", "The formation energy is relative to hcp Sc (ferromagnetic in r²SCAN, unlike the real metal; the moments lower that metal by about 40 meV per Sc atom), ferromagnetic fcc Ni and rhombohedral Sb.", "Our list of phases has no other structure of this formula, so none was compared."], "values": {"formation_energy_eV_per_atom": -0.197, "energy_above_hull_meV_per_atom": 92, "cohesive_energy_eV_per_atom": 4.45, "band_gap_eV": 0.0, "states_at_fermi_level_per_eV_per_atom": 0.36, "unenhanced_sommerfeld_coefficient_mJ_per_K2_per_mol_of_atoms": 0.86, "density_g_per_cm3": 9.05, "volume_Å3_per_atom": 12.49, "magnetic_order": "none", "formation_energy_with_spin_orbit_eV_per_atom": -0.195, "band_gap_with_spin_orbit_eV": 0.0, "states_at_fermi_level_with_spin_orbit_per_eV_per_atom": 0.37, "dimensions_of_bonding": 3, "is_polar": false, "nearest_neighbours_Å": {"Ni–Ni": 2.57, "Ni–Sb": 2.57, "Sc–Ni": 2.61}, "neighbours": {"Sc": "12 Ni at 2.61 Å [cuboctahedron]", "Ni1": "8 Ni at 2.61 Å and 4 Sc at 2.61 Å [cuboctahedron]", "Ni2": "8 Ni (4 at 2.57 and 4 at 2.61 Å) and 4 Sb at 2.62 Å [cuboctahedron]", "Ni3": "8 Ni (4 at 2.57 and 4 at 2.62 Å) and 4 Sb at 2.61 Å [cuboctahedron]", "Ni4": "2 Sb at 2.57 Å, 2 Sc at 2.61 Å and 8 Ni (6 at 2.61 and 2 at 2.62 Å) [cuboctahedron]", "Sb": "12 Ni (4 at 2.57, 4 at 2.61 and 4 at 2.62 Å) [cuboctahedron]"}, "shortest_distances_of_other_pairs_Å": {"Sc–Sb": 3.63, "Sc–Sc": 3.69, "Sb–Sb": 3.69}, "lowest_mixture_of_other_formulas": [{"formula": "Ni", "share_of_atoms": 0.583}, {"formula": "ScNiSb", "space_group": "F-43m", "share_of_atoms": 0.25, "formation_energy_eV_per_atom": -0.986, "structure_is_from": "the Materials Project"}, {"formula": "NiSb", "space_group": "P6_3/mmc", "share_of_atoms": 0.167, "formation_energy_eV_per_atom": -0.255, "structure_is_from": "the Materials Project"}], "energy_above_that_mixture_meV_per_atom": 92}, "structure": {"cell": {"a": 3.693, "c": 10.985}, "sites": [["Sc", "1a", 0, 0, 0], ["Ni", "1c", 0.5, 0.5, 0], ["Ni", "2e", 0, 0.5, 0.5], ["Ni", "2h", 0.5, 0.5, 0.3369], ["Ni", "4i", 0, 0.5, 0.1678], ["Sb", "2g", 0, 0, 0.3303]], "relaxed_in": "r²SCAN", "before_relaxation": {"source": "a calculated one from the Alexandria database", "space_group": "P4/mmm", "cell": {"a": 3.733, "c": 11.112}, "sites": [["Sc", "1a", 0, 0, 0], ["Ni", "1c", 0.5, 0.5, 0], ["Ni", "2e", 0, 0.5, 0.5], ["Ni", "2h", 0.5, 0.5, 0.3369], ["Ni", "4i", 0, 0.5, 0.1676], ["Sb", "2g", 0, 0, 0.3303]]}}, "notes_on_the_results": {"notes": ["The relaxed crystal is itself among the listed phases, one from Alexandria.", "No lower state came from starting with parallel spins."]}, "run_times": {"relaxation_and_ground_state": ["The learned potential PET-OMat, first guess at the structure, which DFT may not use (12 atoms): 7 s on 4 vCPUs (AMD EPYC).", "r²SCAN single point, 5 runs (12 atoms): from 10 s (200 k-points, spin-polarised, light settings) to 22 s (588 k-points) on 4 vCPUs (AMD EPYC), summing to 85 s.", "r²SCAN relaxation (12 atoms, 256 k-points, 8 steps): 12 s on 16 vCPUs (AMD EPYC).", "r²SCAN single point with band energies (12 atoms, 288 k-points, bands at 149 k-points): 11 s on 16 vCPUs (AMD EPYC).", "r²SCAN single point with density of states (12 atoms, 128 k-points, 1,024-point k-mesh for the density of states): 11 s on 4 vCPUs (AMD EPYC).", "r²SCAN+SOC single point with density of states (12 atoms, 128 k-points, 1,024-point k-mesh for the density of states): 24 s on 16 vCPUs (AMD EPYC).", "Together these used 19 vCPU-minutes."]}}